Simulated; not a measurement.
{"formula": "Sr2Ir2Zn", "space_group": "Immm", "property": "Mössbauer parameters", "of": {"nucleus": "193Ir"}, "method": {"name": "r²SCAN", "program": "dft", "known_error": "These runs use the DFT code's usual PAW data, as the ground state did."}, "notes": ["The hyperfine field rests on the calculated magnetic order, leaves out its orbital and dipolar parts, which can be as large, and isn't given as a value. It has hardly been tested at this nucleus, and may be several times off.", "Spin–orbit coupling is left out, which can move the gradients at and beside Ir. In our tests it moved some heavy elements' by next to nothing, and Bi's in Bi₂Se₃ by over half.", "The gradients are those of the magnetic state, whose order, uneven filling of the orbitals or slight distortion can give a site a gradient or an asymmetry that the structure's symmetry forbids.", "The remaining notes are on the crystal's structure and ground state.", "The magnetic orders were compared without spin–orbit coupling, which is strong on Ir, and can change which is lowest."], "caution": "The crystal's structure or ground state is in some doubt; see the notes after the results.", "values": {"sites": {"Ir": {"isomer_shift_mm_per_s": 1.52, "quadrupole_splitting_mm_per_s": -3.16, "Vzz_1e21_V_per_m2": -18.7, "asymmetry": 0.77, "Vzz_axis": "along b (towards a neighbouring Ir)", "contact_hyperfine_field_T": null}}}, "structure": {"cell": {"a": 4.42, "b": 5.356, "c": 9.619}, "sites": [["Sr", "4i", 0, 0, 0.3052], ["Ir", "4g", 0, 0.2609, 0], ["Zn", "2b", 0, 0.5, 0.5]], "relaxed_in": "r²SCAN", "starting_structure": "a calculated one from the Alexandria database"}, "ground_state": {"method": "r²SCAN", "program": "dft", "energy_above_hull_meV_per_atom": 14, "magnetic_order": "ferromagnetic", "kind_of_order_is_decided_in_this_method": false}, "notes_on_the_results": {"notes": ["The parameters are for atoms at rest. Velocities are for the γ ray of 73 keV. The splitting has the sign of eQVzz, for the ground level's tabulated quadrupole moment Q of +751 mb (Stone, IAEA, INDC(NDS)-0833, 2021).", "At Ir the calculation gives a contact hyperfine field of −6.0 T, counted as positive along the crystal's net spin moment.", "By Löwdin's projections in the DFT code, Ir's d orbitals hold 8.20 electrons, and dxy + dx²−y² − (dxz + dyz)/2 − dz² is +0.33, with z along the axis of Vzz. These counts move charge from anions to cations, so they compare only between sites with like neighbours, and to about 0.03 electron. A positive imbalance makes Vzz more positive, but uneven p orbitals, which aren't counted, often outweigh it.", "The isomer shift is against Ir metal, from the density at the nucleus by a straight line that is fitted to the measured shifts of 7 sites. So few sites make the known error itself unsure, and five of them are complex ions, which we calculated in salts of our own choice.", "The remaining notes are on the crystal's structure and ground state.", "The magnetic order is undecided, since the lowest states are too close to rank with confidence. DFT often gives a metal weak moments that the real one lacks, so this one's may not be real.", "Spin–orbit coupling takes the ground state's largest spin moment from 0.40 to 0.19 μB."]}, "run_times": {"this_property": ["r²SCAN single point with electric field gradients (5 atoms, 3,645 k-points, spin-polarised): 1.7 min on 16 vCPUs (Intel Xeon).", "r²SCAN single point with electric field gradients on a coarser k-mesh as a check (5 atoms, 1,944 k-points, spin-polarised): 1.7 min on 4 vCPUs (Intel Xeon).", "r²SCAN single point (5 atoms, 960 k-points, spin-polarised): 82 s on 4 vCPUs (AMD EPYC).", "Together these used 39 vCPU-minutes."]}}